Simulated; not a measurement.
{"material": "amorphous Si₇₂H₂₈ at 2.260 g/cm³", "nominal_atomic_percent": {"H": 28.0, "Si": 72.0}, "how_its_cells_were_made": "Learned potentials (NEPs) cooled 6 melts of about 122 atoms (starting temperature 1700 to 2100 K) at 16 to 270 K/ps, at the stated density. Of several coolings of each, the amorphous one of lowest energy was annealed by the learned potential PET-MAD. The amorphous ones were 5 from NEP89 and 1 from the NEP fitted to PBEsol. VASP, in r²SCAN+rVV10 without spin, then relaxed each glass's atoms at 0 K. Springs hindered gas molecules from forming while it was hot. The density is an input. So fast a quench leaves far more dangling bonds than a real film has, and the composition may really crystallise or unmix.", "cell": "Number 3 of 6. One cell's values scatter about the glass's.", "atoms_in_the_cell": {"H": 34, "Si": 87}, "structure": {"method": "A learned potential's quench, last relaxed in r²SCAN+rVV10 by our DFT code.", "cubic_cell_side_angstrom": 12.21, "positions_angstrom": {"H": [[9.24, 11.77, 10.66], [0.16, 10.72, 6.1], [11.12, 1.91, 2.97], [3.77, 2.64, 2.9], [0.19, 0.48, 12.1], [11.29, 0.99, 9.88], [2.08, 2.68, 4.54], [7.77, 0.67, 9.08], [9.69, 4.22, 10.38], [0.33, 2.62, 5.45], [2.02, 4.96, 2.63], [10.0, 11.85, 6.62], [4.28, 3.33, 7.45], [0.51, 1.29, 8.15], [8.05, 3.42, 8.34], [6.31, 4.27, 8.69], [9.34, 2.22, 9.39], [3.15, 4.2, 5.61], [0.54, 12.21, 10.35], [6.61, 1.82, 7.42], [9.4, 1.84, 1.96], [8.95, 11.33, 2.49], [0.07, 2.65, 11.04], [12.16, 10.75, 11.17], [3.18, 6.21, 4.94], [3.66, 4.78, 3.79], [1.03, 4.57, 5.76], [8.04, 5.6, 9.9], [8.02, 6.85, 6.52], [10.14, 10.06, 7.26], [11.24, 4.27, 7.02], [11.6, 11.33, 8.74], [7.89, 12.11, 6.43], [7.67, 8.66, 7.08]], "Si": [[9.23, 6.05, 6.86], [10.21, 7.0, 8.76], [7.99, 4.81, 11.17], [4.35, 10.33, 11.86], [5.16, 8.44, 0.63], [1.99, 1.51, 8.3], [3.53, 5.35, 8.45], [4.38, 3.46, 5.96], [10.39, 5.82, 4.85], [3.47, 7.41, 5.77], [7.54, 10.94, 0.9], [9.72, 1.81, 0.51], [7.76, 9.05, 5.64], [9.93, 3.79, 3.75], [7.97, 0.6, 5.11], [1.98, 0.13, 10.11], [9.11, 5.3, 0.94], [4.32, 8.92, 4.23], [1.47, 7.81, 1.94], [1.19, 7.74, 6.38], [6.44, 10.91, 11.05], [3.81, 7.65, 2.28], [10.45, 8.61, 11.95], [6.94, 0.87, 10.3], [10.69, 1.87, 8.86], [6.18, 0.37, 1.92], [7.57, 7.68, 3.81], [2.49, 12.09, 2.64], [2.79, 3.32, 0.25], [7.18, 8.76, 1.73], [7.87, 2.53, 11.6], [5.91, 0.18, 4.2], [2.61, 10.4, 4.28], [2.84, 10.2, 10.11], [0.28, 1.13, 5.48], [4.88, 1.78, 9.76], [4.1, 12.15, 1.0], [5.09, 6.48, 7.14], [5.14, 4.06, 9.58], [0.96, 2.99, 1.65], [0.86, 5.85, 2.93], [2.4, 2.13, 3.22], [11.35, 10.66, 0.21], [1.45, 8.34, 10.22], [6.63, 2.6, 1.39], [12.05, 9.39, 5.44], [4.33, 1.21, 5.54], [12.17, 5.38, 11.82], [5.4, 0.96, 7.62], [9.14, 7.57, 1.26], [5.92, 10.33, 5.27], [11.43, 4.63, 1.79], [6.25, 4.81, 5.96], [10.99, 10.0, 8.47], [9.44, 11.84, 12.14], [9.5, 11.58, 3.87], [9.43, 8.94, 9.81], [8.19, 3.98, 6.97], [4.79, 4.03, 1.1], [5.6, 7.99, 8.88], [1.81, 3.8, 8.67], [2.32, 0.39, 6.33], [3.37, 1.31, 11.5], [1.91, 4.64, 10.85], [0.32, 7.64, 12.09], [10.79, 5.18, 10.0], [0.46, 5.83, 5.21], [9.86, 9.48, 4.79], [2.93, 6.61, 10.28], [5.75, 5.1, 11.55], [10.59, 0.98, 6.77], [4.08, 9.72, 8.23], [11.97, 1.89, 0.08], [4.52, 5.5, 2.83], [0.36, 11.33, 2.05], [9.23, 2.47, 5.57], [0.71, 9.47, 3.33], [6.61, 5.59, 3.81], [5.94, 10.93, 7.6], [5.03, 7.15, 10.97], [7.94, 4.14, 2.61], [7.21, 9.66, 9.21], [0.08, 8.08, 8.38], [11.75, 3.9, 8.37], [2.38, 10.31, 6.63], [11.46, 0.53, 3.48], [9.92, 7.6, 3.43]]}}, "density": {"method": "It's an input.", "g_per_cm3": 2.26}, "pressure": {"method": "The static pressure at that density, in r²SCAN+rVV10 by our DFT code.", "known_error": "It was within 1.5 GPa of VASP's in 19 films. It depends on the quench, and isn't a prediction of a deposited film's stress.", "gpa": 6.5}, "thermal_conductivity": {"method": "Calculated by the harmonic theory of Allen and Feldman, in r²SCAN+rVV10 without spin, by our plane-wave PAW DFT code. That relaxed the cell's atoms again at its volume, to 0.003 eV/Å, and found its force constants by perturbation theory, at 500 eV and the k-point (¼, ¼, ¼). They were interpolated to 4×4×4 wavevectors. The long-ranged forces of the Born charges are left out in this cell, where the filled and empty levels at that k-point, which may be a defect's, lie within 0.5 eV, and the levels there are smeared by 0.05 eV. A mode's diffusivity sums its couplings to the others by the heat flux, and we gave that sum's delta function a Gaussian's standard deviation of 1.2 meV, which is four spacings of the lower half of the modes. The modes have Bose–Einstein statistics, and the structure is frozen at every temperature. Anharmonicity, the long free paths of sound waves, any electrons' heat and a film's interfaces are left out.", "known_error": "It failed its check, and can read far too low. For 17 films of silicon nitride, silicon and carbon at room temperature, it gave a median 0.7 of the measured value, and 0.4 to 1.0 for eight in ten. It told them apart no better than one constant does. Hydrogenated silicon came out at a third of the measured value, and a bulk diamond-like carbon at under a tenth. Three carbon films read 0.8 to 1.5 at room temperature, and 0.4 to 0.9 at 100 K.", "at_300_k_w_per_m_k": 0.629, "along_x_y_and_z_at_300_k_w_per_m_k": [0.64, 0.653, 0.592], "by_temperature_w_per_m_k": {"100 K": 0.378, "150 K": 0.488, "200 K": 0.556, "250 K": 0.6, "300 K": 0.629, "400 K": 0.662, "500 K": 0.68, "600 K": 0.69}}, "run_times": ["r²SCAN+rVV10 relaxation, perturbation theory and Allen–Feldman sums in our DFT code (121 atoms): 1,738 s on 16 vCPUs (AMD EPYC)."]}